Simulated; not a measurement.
{"formula": "CaNi5", "space_group": "P6/mmm", "property": "orbital make-up of the electronic states", "method": {"name": "r²SCAN, with Löwdin's projections of the states", "program": "our DFT code", "known_error": "In our tests on 61 crystals, our DFT code and VASP agreed within 0.05 eV on a centre and 1 point on a share nine times in ten, but another choice of orbitals often changes a share by 10 to 60% of itself, and typically moves a centre by 0.1 eV, or by 0.3 for an early metal's d and 0.7 for a metal's p."}, "notes": ["Our DFT code projects the states on free atoms' orbitals, made orthogonal by Löwdin's method, and our own script averages over energy, so counts and shares are approximate.", "A shell's centre is the mean energy of the middle 80% of its filled states, over all its element's atoms, and its marks are the means around their 10% and 90% points. Its count includes its share of the bonds, so a formally empty shell has one too.", "Energies are from the Fermi level, and states are counted down to −12 eV. A shell may have gaps between its marks, so its centre is a mean and needn't be a level. Weight in a distant band can pull a mark far out, and the centre too.", "Densities of states are of both spins, and are converged to about 5%, except beside narrow peaks and in dips. Those at the Fermi level are averaged over about 0.1 eV, so beside a steep edge they take in its tail.", "The rest of the states lies in shells that aren't named, such as most elements' outer s, or in no orbital, as between the atoms. Most metals' empty p shells aren't projected on, so their neighbours' counts and shares take in part of that weight.", "The empty d shell of Ca is projected on for the shares, and not for the counts.", "The d shell of Ca is wide enough to take in part of the neighbours' states, so its weight at the Fermi level can be too high.", "The remaining notes are on the crystal's structure and ground state.", "r²SCAN can give a metal moments that are too large, or that the real one lacks, and can choose the wrong order."], "values": {"filled_shells": {"Ni 3d": {"electrons_per_atom": 8.9, "centre_eV": -1.91, "lower_mark_eV": -3.5, "upper_mark_eV": -0.5}}, "states_at_the_fermi_level_per_eV_per_atom": 0.87, "mean_states_per_eV_per_atom_in_ranges_from_the_fermi_level": {"−1.5 to 0 eV": 2.1, "−0.3 to 0 eV": 1.22, "0 to 0.3 eV": 0.75, "0 to 1.5 eV": 0.55}, "shares_at_the_fermi_level_percent": {"Ni 3d": 84, "Ca 3d": 3, "the rest": 13}, "states_at_the_fermi_level_per_eV_per_atom_of_its_element": {"Ca 3d": 0.16, "Ni 3d": 0.88}}, "structure": {"cell": {"a": 4.88, "c": 3.891}, "sites": [["Ca", "1a", 0, 0, 0], ["Ni", "2c", "1/3", "2/3", 0], ["Ni", "3g", 0.5, 0, 0.5]], "relaxed_in": "r²SCAN", "starting_structure": "a calculated one from the Materials Project"}, "ground_state": {"method": "r²SCAN", "program": "our DFT code", "energy_above_hull_meV_per_atom": 1, "magnetic_order": "ferromagnetic"}, "notes_on_the_results": {"notes": ["Within 1.5 eV of the Fermi level the density of states, per eV and atom and averaged over about 0.1 eV, is highest (2.87) at −1.15 eV. Within 1.5 eV of the Fermi level it is lowest (0.30) at +1.05 eV."]}, "run_times": {"this_property": ["Our DFT code, r²SCAN single point with density of states, 2 runs (6 atoms, 9×9×9 k-mesh, 4,352-point k-mesh for the density of states, spin-polarised): 10 to 26 s each on 16 vCPUs.", "Of these, the runs added for the analysis of the shells used 2.7 vCPU-minutes.", "Of these, the runs added for the analysis of the Fermi level used 6.9 vCPU-minutes."]}}